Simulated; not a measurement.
{"formula": "KFePt3O8", "space_group": "Cm", "property": "electric field gradients and quadrupole couplings", "method": {"name": "r²SCAN", "program": "dft", "known_error": "In our tests on 74 crystals, none a known magnet or with a U, 83 quadrupole couplings lay typically 10% from the measured ones, but small ones can be far off, and in four salts with nearly degenerate d orbitals Fe's Mössbauer splittings were mostly 1.6 to 3 times too large."}, "notes": ["The gradients are for atoms at rest. Vzz is the tensor's principal value of largest size. A coupling is the size of eQVzz/h, for the isotope's tabulated quadrupole moment Q (Stone, IAEA, INDC(NDS)-0833, 2021). A site's number counts its element's sites in the structure's order.", "Spin–orbit coupling is left out, which can move the gradients at and beside Pt. In our tests it moved some heavy elements' by next to nothing, and Bi's in Bi₂Se₃ by over half.", "The gradients are those of the magnetic state, whose order, uneven filling of the orbitals or slight distortion can give a site a gradient or an asymmetry that the structure's symmetry forbids. Where it makes a site's atoms differ, the largest is given. An NQR line leaves out the hyperfine field of that order, which would split it.", "The remaining notes are on the crystal's structure and ground state.", "r²SCAN can choose the wrong magnetic order, or give one to a crystal that really has none."], "caution": "Some of these results are doubtful; see the notes after them.", "structure": {"cell": {"a": 13.96, "b": 3.115, "c": 9.652, "beta": 131.58}, "sites": [["K", "2a", 0, 0, 0], ["Fe", "2a", 0.3343, 0, 0.184], ["Pt", "2a", 0.1342, 0, 0.4623], ["Pt", "2a", 0.6581, 0, 0.8142], ["Pt", "2a", 0.8513, 0, 0.5297], ["O", "2a", 0.0402, 0, 0.7406], ["O", "2a", 0.2815, 0, 0.919], ["O", "2a", 0.3498, 0, 0.3992], ["O", "2a", 0.3347, 0, 0.6513], ["O", "2a", 0.6565, 0, 0.3481], ["O", "2a", 0.6092, 0, 0.565], ["O", "2a", 0.7057, 0, 0.0596], ["O", "2a", 0.9475, 0, 0.2572]], "relaxed_in": "r²SCAN", "starting_structure": "a guess, made by putting other elements into another crystal's structure, and relaxing or resizing it with learned potentials"}, "values": {"sites": {"K": {"Vzz_1e21_V_per_m2": 3.02, "asymmetry": 0.46, "Vzz_axis": "along b (towards a neighbouring K)", "isotope": "39K", "quadrupole_coupling_size_MHz": 4.4, "highest_NQR_line_MHz": 2.28}, "Fe": {"Vzz_1e21_V_per_m2": -2.48, "asymmetry": 0.24}, "Pt1": {"Vzz_1e21_V_per_m2": null}, "Pt2": {"Vzz_1e21_V_per_m2": null}, "Pt3": {"Vzz_1e21_V_per_m2": null}, "O1": {"Vzz_1e21_V_per_m2": -14.8, "asymmetry": 0.32, "isotope": "17O", "quadrupole_coupling_size_MHz": 9.17, "highest_NQR_line_MHz": 2.7}, "O2": {"Vzz_1e21_V_per_m2": -11.7, "asymmetry": 0.64, "isotope": "17O", "quadrupole_coupling_size_MHz": 7.27, "highest_NQR_line_MHz": 2.04}, "O3": {"Vzz_1e21_V_per_m2": -15.9, "asymmetry": 0.33, "isotope": "17O", "quadrupole_coupling_size_MHz": 9.82, "highest_NQR_line_MHz": 2.89}, "O4": {"Vzz_1e21_V_per_m2": -6.02, "asymmetry": 0.32, "isotope": "17O", "quadrupole_coupling_size_MHz": 3.73, "highest_NQR_line_MHz": 1.1}, "O5": {"Vzz_1e21_V_per_m2": -6.19, "asymmetry": 0.07, "isotope": "17O", "quadrupole_coupling_size_MHz": 3.83, "highest_NQR_line_MHz": 1.15}, "O6": {"Vzz_1e21_V_per_m2": -17.3, "asymmetry": 0.02, "isotope": "17O", "quadrupole_coupling_size_MHz": 10.7, "highest_NQR_line_MHz": 3.22}, "O7": {"Vzz_1e21_V_per_m2": 10.7, "asymmetry": 0.29, "isotope": "17O", "quadrupole_coupling_size_MHz": 6.65, "highest_NQR_line_MHz": 1.96}, "O8": {"Vzz_1e21_V_per_m2": 11.8, "asymmetry": 0.48, "isotope": "17O", "quadrupole_coupling_size_MHz": 7.32, "highest_NQR_line_MHz": 2.11}}}, "ground_state": {"method": "r²SCAN", "program": "dft", "energy_above_hull_meV_per_atom": 0, "magnetic_order": "antiferromagnetic"}, "notes_on_the_results": {"notes": ["In 10²¹ V/m², Vzz comes out as −10.9 (asymmetry 0.54) at Pt1, −13.2 (asymmetry 0.18) at Pt2 and −5.59 (asymmetry 0.44) at Pt3. That isn't given as a value, since it's what is left of large parts that cancel, on which our codes have disagreed.", "The remaining notes are on the crystal's structure and ground state.", "The crystal's relaxation moved far from the starting structure.", "Without a U, the gap in r²SCAN of a compound with moments on an open d shell can be several times too narrow."]}, "run_times": {"this_property": ["r²SCAN single point with electric field gradients (26 atoms, 140 k-points, spin-polarised): 50 s on 16 vCPUs (AMD EPYC)."]}}